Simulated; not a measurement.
{"formula": "Cs3BiO3", "space_group": "P2_13", "property": "Pockels effect", "method": {"name": "r²SCAN perturbation theory for χ⁽²⁾, the Raman tensors and the Born charges, and r²SCAN+rVV10 finite displacements for the vibrations at Γ, in a clamped cell at 0 K and at low optical frequency", "program": "The DFT code, with our own scripts for combining those by Veithen, Gonze and Ghosez's formula", "known_error": "In our tests on ten bulk crystals with gaps over 1.5 eV in r²SCAN, a main entry was typically 16% from the measured one and 0.6 to 1.3 times it, but three or four times off against films of AlN and GaN, and other entries were rougher."}, "notes": ["r is in Voigt's notation, with x, y and z along a, b and c. Symmetry gives the entries that aren't listed, and all change sign in the inverted crystal.", "Each largest value is over all polarisations of the light and directions of the field. The field's sense, which isn't given, is the one that makes r positive, and its parts' signs follow that.", "A field E changes the refractive index n by −n³rE/2.", "A direction in square brackets is a lattice vector's.", "The tests that give the known error had no compound of Bi.", "The values leave out spin–orbit coupling.", "The remaining notes are on the crystal's structure and ground state.", "Without spin–orbit coupling, a wide gap in r²SCAN+rVV10 of an oxide of Bi is typically within about 10% of the measured edge of absorption."], "caution": "The crystal's structure or ground state is in some doubt; see the notes after the results.", "structure": {"cell": {"a": 9.126}, "sites": [["Cs", "4a", 0.0289, 0.0289, 0.0289], ["Cs", "4a", 0.532, 0.532, 0.532], ["Cs", "4a", 0.7716, 0.7716, 0.7716], ["Bi", "4a", 0.2607, 0.2607, 0.2607], ["O", "12b", 0.0385, 0.255, 0.2979]], "relaxed_in": "r²SCAN+rVV10", "starting_structure": "a calculated one from the Materials Project"}, "values": {"largest_r_pm_per_V": 0.27, "largest_n3r_pm_per_V": 1.66, "largest_n3r_over_the_permittivity_along_the_field_pm_per_V": 0.2, "of_the_largest_r": {"light_polarised": "along [111]", "field": "along [111]", "electrons_part_pm_per_V": -0.08, "ions_part_pm_per_V": 0.34, "clamped_permittivity_along_the_field": 8.3, "vibrations_that_give_most": [{"frequency_cm-1": 135, "part_pm_per_V": 0.55, "kinetic_energy": "89% on O"}, {"frequency_cm-1": 247, "part_pm_per_V": -0.4, "kinetic_energy": "96% on O"}, {"frequency_cm-1": 82, "part_pm_per_V": -0.28, "kinetic_energy": "74% on Cs and 23% on Bi"}]}, "r_pm_per_V": {"r41": -0.23}, "electrons_parts_pm_per_V": {"r41": 0.07}, "ions_parts_pm_per_V": {"r41": -0.3}, "refractive_index": 1.84}, "ground_state": {"method": "r²SCAN+rVV10", "program": "dft", "energy_above_hull_meV_per_atom": 0, "magnetic_order": "none"}, "notes_on_the_results": {"notes": ["The electrons' response keeps r²SCAN's own gap, which is about 3.6 eV on its k-mesh, though a mesh can miss the band edges. The cell is clamped, as above its acoustic resonances, so the part that a piezoelectric strain adds is left out.", "An assumed error of 0.06 eV/Å² in the force constants could change the largest r by about 0.08 pm/V.", "The product n³r is largest for about the same light and field as r.", "The ratio of n³r to the clamped permittivity along the field is largest for about the same light and field as r.", "The remaining notes are on the crystal's structure and ground state.", "Learned potentials relaxed some other structures of this formula and put them higher, and DFT didn't calculate them, so one may still be lower."]}, "run_times": {"this_property": ["r²SCAN DFPT Raman tensors and χ⁽²⁾ with their ground state (28 atoms, 2×2×2 k-mesh, further k-points of its own for the field's response): 3.0 min on 16 vCPUs (Intel Xeon).", "r²SCAN+rVV10 finite-difference Γ-point phonons with their ground state (28 atoms, 3×3×3 k-mesh): 2.9 min on 16 vCPUs (AMD EPYC).", "r²SCAN DFPT permittivity and Born charges with their ground state (28 atoms, 3×3×3 k-mesh, further k-points of its own for the field's response): 28 s on 16 vCPUs (AMD EPYC).", "Together these used 1.7 vCPU-hours."]}}